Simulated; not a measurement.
{"formula": "BaSrPdAg", "space_group": "F-43m", "property": "orbital make-up of the electronic states", "method": {"name": "r²SCAN, with Löwdin's projections of the states", "program": "our DFT code", "known_error": "In our tests on 61 crystals, our DFT code and VASP agreed within 0.05 eV on a centre and 1 point on a share nine times in ten, but another choice of orbitals often changes a share by 10 to 60% of itself, and typically moves a centre by 0.1 eV, or by 0.3 for an early metal's d and 0.7 for a metal's p."}, "notes": ["Our DFT code projects the states on free atoms' orbitals, made orthogonal by Löwdin's method, and our own script averages over energy, so counts and shares are approximate.", "A shell's centre is the mean energy of the middle 80% of its filled states, over all its element's atoms, and its marks are the means around their 10% and 90% points. Its count includes its share of the bonds, so a formally empty shell has one too.", "Energies are from the Fermi level, and states are counted down to −12 eV, or −17 for Ba 5p. A shell may have gaps between its marks, so its centre is a mean and needn't be a level. Weight in a distant band can pull a mark far out, and the centre too.", "Densities of states are of both spins, and are converged to about 5%, except beside narrow peaks and in dips. Those at the Fermi level are averaged over about 0.1 eV, so beside a steep edge they take in its tail.", "The rest of the states lies in shells that aren't named, such as most elements' outer s, or in no orbital, as between the atoms. Most metals' empty p shells aren't projected on, so their neighbours' counts and shares take in part of that weight.", "The empty d shells of Ba and Sr are projected on for the shares, and not for the counts.", "The d shells of Ba and Sr are wide enough to take in part of the neighbours' states, so their weight at the Fermi level can be too high.", "These states are calculated without spin–orbit coupling, which would split Ba 5p."], "structure": {"cell": {"a": 7.778}, "sites": [["Ba", "4a", 0, 0, 0], ["Sr", "4b", 0.5, 0.5, 0.5], ["Pd", "4c", 0.25, 0.25, 0.25], ["Ag", "4d", 0.75, 0.75, 0.75]], "relaxed_in": "r²SCAN", "starting_structure": "a calculated one from the Alexandria database"}, "values": {"filled_shells": {"Ba 5p": {"electrons_per_atom": 6.0, "centre_eV": -13.98, "lower_mark_eV": -14.0, "upper_mark_eV": -13.9}, "Pd 4d": {"electrons_per_atom": 9.7, "centre_eV": -2.5, "lower_mark_eV": -2.8, "upper_mark_eV": -2.2}, "Ag 4d": {"electrons_per_atom": 9.9, "centre_eV": -5.1, "lower_mark_eV": -5.2, "upper_mark_eV": -5.0}}, "states_at_the_fermi_level_per_eV_per_atom": 0.56, "mean_states_per_eV_per_atom_in_ranges_from_the_fermi_level": {"−1.5 to 0 eV": 0.31, "−0.3 to 0 eV": 0.43, "0 to 0.3 eV": 0.69, "0 to 1.5 eV": 0.68}, "shares_at_the_fermi_level_percent": {"Ba 5d": 45, "Sr 4d": 23, "Pd 4d": 5, "Ag 4d": 1, "the rest": 27}, "states_at_the_fermi_level_per_eV_per_atom_of_its_element": {"Ba 5d": 1.0, "Sr 4d": 0.51, "Pd 4d": 0.1, "Ag 4d": 0.023}}, "ground_state": {"method": "r²SCAN", "program": "our DFT code", "energy_above_hull_meV_per_atom": 82, "magnetic_order": "none"}, "notes_on_the_results": {"notes": ["Within 1.5 eV of the Fermi level the density of states, per eV and atom and averaged over about 0.1 eV, is highest (1.17) at the lower end of that range. Within 1.5 eV of the Fermi level it is lowest (0.11) at −0.95 eV."]}, "run_times": {"this_property": ["Our DFT code, r²SCAN single point with density of states, 2 runs (4 atoms, 8×8×8 k-mesh, 15×15×15 k-mesh for the density of states): 14 to 45 s each on 4 vCPUs.", "Of these, the runs added for the analysis of the shells (methods run: r²SCAN) used 56 vCPU-seconds.", "Of these, the runs added for the analysis of the Fermi level (methods run: r²SCAN) used 3.0 vCPU-minutes.", "A calculation may also rest on runs that weren't added for it."]}}